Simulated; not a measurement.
{"step": "SiI2OCH(CH2N(CH3)2)(CH3)* → dmap* + SiI2*", "abbreviations": {"dmap": "1-dimethylamino-2-propoxide, C5H12NO"}, "face": "NiSi(111)", "about": "Part of a network of reactions for the thermal atomic layer deposition of NiSi on itself. The slab was cut from the crystal at rev-vdW-DF2's lattice (a = 5.156, b = 3.364, c = 5.600 Å), and is 8.2 Å thick, with its lowest 57% of atoms held and Ni and Si outermost. In rev-vdW-DF2 it had the lowest surface energy, by only 1 to 3%, of 39 endings of 9 low-index faces that aren't polar, each in its smallest cell, at chemical potentials midway between those of the film's equilibria with its two neighbouring solids. In rev-vdW-DF2's tests of this slab with Cl, CO and an adatom, a finer k-mesh than the energies' moved an energy of adsorption by up to 0.01 eV (0.8%), a wider cell (where the site was the same) by 0.009 eV (0.7%), and more held layers by 0.03 eV (2.3%), where the percentages are of those energies' mean size.", "method": "Plane-wave PAW DFT in our DFT code. rev-vdW-DF2 made the structures and vibrations, from starts that learned potentials proposed, and r²SCAN+rVV10, optB88-vdW and RPBE are single points on those structures. optB88-vdW is close kin to rev-vdW-DF2, so their agreement shows little, and RPBE has no dispersion, so it binds large fragments too weakly. A star marks what is adsorbed. Each fragment is alone in its cell on a clean face, where a film that grows is crowded and rough. Energies are electronic, with no zero-point energy unless they say so. The slab is Ni56Si64, with its lowest 68 atoms held, in a cell of 1.54 nm² by 25 Å, with a dipole correction. Its k-mesh is 2×2 shifted for structures and 3×3 shifted for energies, which are extrapolated from a Gaussian smearing of 0.2 eV. Each energy had a search for lower electronic states. rev-vdW-DF2's also tested for a magnet, and the other methods have spin only where it found one. Wavenumbers are with the slab held still, so by the reduced mass the stretch of a bond to one of its atoms is too low, by up to about half where that atom is much the lighter. Reactants and products are each at their lowest found, and apart, from runs that aren't among those timed here. Atoms count as bonded within 1.22 times the sum of their covalent radii plus 0.1 Å, and hollows of different stacking aren't told apart.", "search": "The learned potential PET-MAD began 18 scans and 40 guesses with the bonds half made, and refined the lowest, which it also tried at 24 other places. Another learned potential climbed from 32 copies of the lowest tops. DFT tried 3 of the lowest paths, and a lower one may exist. Moves between sites and conformers are taken to be faster than the step. One calculator jumped between all these structures, which is the likely cause of any warning on its trajectory's energy.", "known_errors": ["Against 15 barriers of small molecules on Ru, Rh, Ir and NiAl, derived from measurements (three are those of functionals that match molecular beams, one of them RPBE), the mean absolute error was 0.41 eV (46% of the mean size) in rev-vdW-DF2, 0.50 (55%) in r²SCAN+rVV10, 0.35 (39%) in optB88-vdW and 0.16 (18%) in RPBE. On average rev-vdW-DF2 put the 7 from the gas 0.56 eV (77%) too low, the 5 splittings on the surface 0.29 eV (31%) too low and the 3 recombinations 0.28 eV (22%) too high. In rev-vdW-DF2, 29 differences between them of over 0.2 eV (0.87 on average) were 58% off, and 86% had the right sign. So rev-vdW-DF2 missed our pass mark (0.2 eV and 25%, with differences under 50% off and 85% right in sign). RPBE met it. Trends between faces are barely tested. No measured case had a halogen, a precursor or a large ligand, or was on Mo or a silicide.", "A random 162 steps were searched again on PET-MAD alone, about three times as hard and from another seed. In rev-vdW-DF2 its top was over 0.1 eV lower (about 14% of a typical barrier) in 24, and that much higher in 11. Only 10 of the lower ones were converged saddles that lead to the products, and those were at most 0.5 eV lower.", "As a test of the program alone, VASP made r²SCAN+rVV10 single points on the same structures for 1099 steps of smaller fragments without spin. Its barriers differed from our DFT code's by a mean 0.004 eV (0.6% of their mean size), and by at most 0.03."], "outcome": "The top is a saddle that was converged on DFT's forces, with a negative curvature along its mode. DFT relaxations from its two sides gave the structures before and after it. Those could stop at 0.05 eV/Å, so either may be a shelf and no true minimum.", "top_above_the_reactants_eV": {"rev-vdW-DF2": 0.57, "r²SCAN+rVV10": 0.6, "optB88-vdW": 0.57, "RPBE": 0.7, "range": "0.13 eV, 21% of their mean size (0.03 eV without RPBE)"}, "reaction_energy_eV": {"rev-vdW-DF2": -0.44, "r²SCAN+rVV10": -0.65, "optB88-vdW": -0.39, "RPBE": -0.49, "range": "0.26 eV, 53% of their mean size (0.26 eV without RPBE)", "signs": "agree"}, "rates": {"about": "By transition-state theory, at kT/h over the highest in free energy of the top and the two sides, with no tunnelling, diffusion or count of equivalent paths. Where two fragments meet, a constant is per site, and is to be multiplied by both coverages. The adsorbate's atoms vibrate harmonically on a rigid slab, with imaginary modes and those under 50 cm⁻¹ raised to that, which understates the entropy of what is loosely bound.", "°C": [200, 300, 400], "forward": {"rev-vdW-DF2_zero_point_change_to_the_top_eV": -0.03, "rev-vdW-DF2_prefactor_over_the_top_at_300_°C_per_s": "2.6e+12", "log10_rate_constant_per_s": {"rev-vdW-DF2": [6.7, 7.7, 8.4], "r²SCAN+rVV10": [6.3, 7.4, 8.2], "optB88-vdW": [6.6, 7.6, 8.4], "RPBE": [5.3, 6.5, 7.4], "range": [1.4, 1.2, 1.0], "range_without_RPBE": [0.4, 0.3, 0.2]}}, "backward": {"rev-vdW-DF2_zero_point_change_to_the_top_eV": -0.01, "rev-vdW-DF2_prefactor_over_the_top_at_300_°C_per_s": "2.5e+12", "log10_rate_constant_per_s": {"rev-vdW-DF2": [1.8, 3.6, 4.9], "r²SCAN+rVV10": [-0.8, 1.5, 3.1], "optB88-vdW": [2.2, 4.0, 5.3], "RPBE": [-0.1, 2.1, 3.6], "range": [3.0, 2.5, 2.2], "range_without_RPBE": [3.0, 2.5, 2.2]}}}, "in_rev-vdW-DF2": {"apart": {"SiI2OCH(CH2N(CH3)2)(CH3)*": "N to 1 Si; Si to 1 Ni; I to 1 Si", "dmap*": "O to 1 Si; N to 1 Si", "SiI2*": "I to 1 Si; Si to 1 Ni and 3 Si"}, "along_the_path": {"before": {"eV_against_the_top_on_the_structures_mesh": -0.35, "parting_O19–Si20_Å": 1.79, "bonded": "N to 1 Si; O to 1 Si; Si to 1 Ni and 1 Si; I to 1 Si"}, "top": {"eV_against_the_top_on_the_structures_mesh": 0.0, "parting_O19–Si20_Å": 2.28, "bonded": "N to 1 Si; O to 1 Si; Si to 1 Ni and 2 Si"}, "after": {"eV_against_the_top_on_the_structures_mesh": -0.57, "parting_O19–Si20_Å": 3.3, "bonded": "N to 1 Si; O to 1 Si; Si to 1 Ni and 1 Si"}}, "at_the_top": {"bonds_to_the_slab_Å": {"N10–Si(s)": [2.09], "O19–Si(s)": [1.75], "Si20–Ni(s)": [2.35], "Si20–Si(s)": [2.37, 2.87]}, "own_bonds_Å": {"C1–C5": 1.52, "C5–C7": 1.54, "C7–N10": 1.5, "N10–C11": 1.49, "N10–C15": 1.49, "C5–O19": 1.44, "O19–Si20": 2.28, "Si20–I21": 2.58, "Si20–I22": 2.52}, "bader_charge_e": -0.75, "bader_charges_e": {"C1": 0.03, "C5": 0.46, "C7": 0.26, "N10": -1.1, "C11": 0.27, "C15": 0.27, "O19": -1.34, "Si20": 0.89, "I21": -0.39, "I22": -0.43}, "work_function_eV": {"clean": 4.92, "with_it": 4.17}, "d_band_centre_of_the_bonded_atoms_when_clean_eV": -2.01, "largest_move_of_a_slab_atom_Å": 0.33, "wavenumbers_cm-1": "80i 18 30 40 52 63 78 96 113 116 146 172 190 237 263 266 279 291 296 323 353 366 413 440 467 505 600 808 847 899 905 963 988 1029 1075 1092 1116 1135 1169 1209 1266 1299 1314 1359 1367 1384 1405 1418 1423 1425 1431 1439 1444 1450 2845 2926 2928 2931 2947 2993 3008 3010 3015 3030 3034 3036", "structure_Å": "C1 0.00 0.00 3.42; H2 0.81 -0.18 4.14; H3 0.06 1.04 3.08; H4 -0.96 -0.14 3.94; C5 0.08 -0.95 2.25; H6 -0.75 -0.74 1.55; C7 0.04 -2.44 2.65; H8 0.94 -2.95 2.29; H9 0.01 -2.53 3.75; N10 -1.14 -3.19 2.11; C11 -2.40 -2.60 2.62; H12 -3.25 -3.21 2.27; H13 -2.38 -2.59 3.72; H14 -2.52 -1.57 2.24; C15 -1.04 -4.58 2.66; H16 -1.05 -4.53 3.76; H17 -1.89 -5.18 2.29; H18 -0.10 -5.04 2.32; O19 1.28 -0.70 1.49; Si20 3.52 -1.04 1.79; I21 3.49 1.24 3.00; I22 4.00 -2.63 3.70; Si(s) -1.06 -3.33 0.03; Si(s) 1.45 -1.15 -0.20; Ni(s) 3.44 -2.25 -0.22; Si(s) 4.80 -0.19 -0.01"}}, "notes": ["Whatever has over nine atoms other than H is in a wider cell than the rest. Each energy is taken against its own cell's clean slab."], "notes_on_the_results": {"doubts": ["SiI2* moves an atom of the slab by 0.88 Å, so it doesn't simply lie on the face as that was cut."]}, "run_times": ["a search for a fragment's poses with the learned potential PET-MAD (142 atoms): 2,059 s on 16 vCPUs (Intel Xeon).", "a search for a step's saddles with the learned potential PET-MAD (142 atoms): 2,768 s on 16 vCPUs (Intel Xeon).", "rev-vdW-DF2 search for a saddle and its ends in our DFT code, with the learned potential PET-MAD choosing the steps, 2 runs (142 atoms): 1,068 to 1,632 s each on 16 vCPUs (AMD EPYC, Intel Xeon).", "rev-vdW-DF2 relaxation of a slab in our DFT code (120 atoms): 55 s on 16 vCPUs (AMD EPYC).", "rev-vdW-DF2 single point on a slab in our DFT code, with a search for lower electronic states, 2 runs (120 atoms): 33 to 584 s each on 16 vCPUs (AMD EPYC).", "r²SCAN+rVV10 single point on a slab in our DFT code, with a search for lower electronic states, 2 runs (120 to 142 atoms): 370 to 1,142 s each on 16 vCPUs (AMD EPYC, Intel Xeon).", "optB88-vdW single point on a slab in our DFT code, with a search for lower electronic states, 2 runs (120 to 142 atoms): 115 to 175 s each on 16 vCPUs (AMD EPYC, Intel Xeon).", "RPBE single point on a slab in our DFT code, with a search for lower electronic states, 2 runs (120 to 142 atoms): 60 to 73 s each on 16 vCPUs (AMD EPYC).", "searches for saddles and their ends with a learned potential, and not DFT (142 atoms): 30 s on one shared H100.", "a run of our DFT code that needed more memory (142 atoms): 1,143 s on 16 vCPUs (AMD EPYC).", "rev-vdW-DF2 single point on a slab in our DFT code, with a search for lower electronic states (142 atoms): 567 s on 32 vCPUs (Intel Xeon).", "rev-vdW-DF2 force constants of an adsorbate by finite differences in our DFT code, 4 runs (142 atoms): 613 to 2,014 s each on 16 vCPUs (AMD EPYC, Intel Xeon)."]}